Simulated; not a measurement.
{"formula": "Y6Ge2AsTe3", "space_group": "C2/m", "property": "orbital make-up of the electronic states", "method": {"name": "r²SCAN+rVV10, with Löwdin's projections of the states", "program": "our DFT code", "known_error": "In our tests on 61 crystals, our DFT code and VASP agreed within 0.05 eV on a centre and 1 point on a share nine times in ten, but another choice of orbitals often changes a share by 10 to 60% of itself, and typically moves a centre by 0.1 eV, or by 0.3 for an early metal's d and 0.7 for a metal's p."}, "notes": ["Our DFT code projects the states on free atoms' orbitals, made orthogonal by Löwdin's method, and our own script averages over energy, so counts and shares are approximate.", "A shell's centre is the mean energy of the middle 80% of its filled states, over all its element's atoms, and its marks are the means around their 10% and 90% points. Its count includes its share of the bonds, so a formally empty shell has one too.", "Energies are from the Fermi level, and states are counted down to −17 eV. A shell may have gaps between its marks, so its centre is a mean and needn't be a level. Weight in a distant band can pull a mark far out, and the centre too.", "Densities of states are of both spins, and are converged to about 5%, except beside narrow peaks and in dips. Those at the Fermi level are averaged over about 0.1 eV, so beside a steep edge they take in its tail.", "The rest of the states lies in shells that aren't named, such as most elements' outer s, or in no orbital, as between the atoms. Most metals' empty p shells aren't projected on, so their neighbours' counts and shares take in part of that weight.", "The d shell of Y is wide enough to take in part of the neighbours' states, so its weight in the filled states and at the Fermi level can be too high.", "These states are calculated without spin–orbit coupling, which would split Te 5p."], "structure": {"cell": {"a": 18.633, "b": 4.217, "c": 8.564, "beta": 104.51}, "sites": [["Y", "4i", 0.1613, 0, 0.1022], ["Y", "4i", 0.1736, 0, 0.5662], ["Y", "4i", 0.4915, 0, 0.7642], ["Ge", "4i", 0.3337, 0, 0.668], ["As", "2a", 0, 0, 0], ["Te", "2c", 0, 0, 0.5], ["Te", "4i", 0.3348, 0, 0.1663]], "relaxed_in": "r²SCAN+rVV10", "starting_structure": "a calculated one from the Alexandria database"}, "values": {"filled_shells": {"Y 4d": {"electrons_per_atom": 2.0, "centre_eV": null, "lower_mark_eV": null, "upper_mark_eV": -1.0}, "Ge 4s": {"electrons_per_atom": 1.4, "centre_eV": -8.26, "lower_mark_eV": -8.6, "upper_mark_eV": -7.3}, "Ge 4p": {"electrons_per_atom": 3.3, "centre_eV": -1.8, "lower_mark_eV": -3.3, "upper_mark_eV": -1.2}, "As 4s": {"electrons_per_atom": 1.5, "centre_eV": -11.2, "lower_mark_eV": -11.3, "upper_mark_eV": -10.9}, "As 4p": {"electrons_per_atom": 4.0, "centre_eV": -3.1, "lower_mark_eV": -4.4, "upper_mark_eV": -2.2}, "Te 5s": {"electrons_per_atom": 1.6, "centre_eV": -12.25, "lower_mark_eV": -12.6, "upper_mark_eV": -11.7}, "Te 5p": {"electrons_per_atom": 4.6, "centre_eV": -3.89, "lower_mark_eV": -5.0, "upper_mark_eV": -2.5}}, "states_at_the_fermi_level_per_eV_per_atom": 0.19, "mean_states_per_eV_per_atom_in_ranges_from_the_fermi_level": {"−1.5 to 0 eV": 0.31, "−0.3 to 0 eV": 0.16, "0 to 0.3 eV": 0.28, "0 to 1.5 eV": 0.42}, "shares_at_the_fermi_level_percent": {"Y 4d": 82, "Ge 4p": 6, "Te 5p": 6, "As 4p": 2, "the rest": 4}, "states_at_the_fermi_level_per_eV_per_atom_of_its_element": {"Y 4d": 0.32, "Ge 4s": 0.001, "Ge 4p": 0.071, "As 4s": 0.001, "As 4p": 0.04, "Te 5s": 0.001, "Te 5p": 0.046}}, "ground_state": {"method": "r²SCAN+rVV10", "program": "our DFT code", "energy_above_hull_meV_per_atom": 0, "magnetic_order": "none"}, "notes_on_the_results": {"notes": ["Part of Y 4d lies far down, among the s bands, which pull its lower mark down to −8.4 eV, and can pull its centre too, which comes out at −3.01 eV, so neither is given as a value.", "Within 1.5 eV of the Fermi level the density of states, per eV and atom and averaged over about 0.1 eV, is highest (1.02) at the lower end of that range. Within 1.5 eV of the Fermi level it is lowest (0.084) at −0.60 eV."]}, "run_times": {"this_property": ["Our DFT code, r²SCAN+rVV10 single point with density of states (12 atoms, 405 k-points, 2,048-point k-mesh for the density of states): 2.2 min on 16 vCPUs (AMD EPYC)."]}}